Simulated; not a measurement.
{"film": "hydrogenated amorphous silicon carbonitride (SiCN:H) with 21% H", "gas": "H₂", "bond": "Si–H", "reaction": "Si–H + H₂ → Si–H + H₂, an exchange, whose energy is zero unless the film ends in another form", "method": "Plane-wave PAW DFT in VASP 6.6.1, at Γ, in fixed periodic cells with one molecule and no spin. The learned potential PET-MAD, with D3(BJ), proposed paths from each bond's roomiest sides, chose the bonds that DFT repeats, and chose the optimiser's steps. r²SCAN+rVV10 converged every minimum and saddle on its own forces at 400 eV, and relaxed down both sides of each saddle. Vibrations, and the energies that an outcome or a doubt quotes, are also at those settings. The other energies are single points at those structures, at 600 eV and with harder PAW datasets for most non-metals, in r²SCAN+rVV10, r²SCAN, rev-vdW-DF2 and PBE0-D3(BJ), of which the last three may prefer other structures. The top and the products were also tried as a triplet and with opposed spins, in r²SCAN+rVV10.", "cells": "The film is modelled by 5 periodic cells, with no surface, which were chosen from 12 for a low energy and a wide gap. Each was built from chosen groups, with no dangling bond, by Wooten, Winer and Weaire's bond switching on our own rough springs, at a chosen 2.35 g/cm³, so its chemistry is assumed, and a deposited film has more defects. The learned potential PET-MAD-S 1.6 then relaxed each, with or without a brief anneal, and kept whichever of 60 or more local disturbances lowered it, and r²SCAN+rVV10 relaxed it to zero stress. Relaxing them broke a few bonds in four of the five, so their gaps and their easiest reactions may be those of defects. This record uses 5 of them, with their atoms relaxed again in VASP.", "atoms_in_a_cell": {"Si": 46, "N": 32, "C": 26, "H": 28}, "check_against_measurements": "These reactions missed our check against the literature, which is thin, and covers only H₂O and H₂ at Si–O, Ge–O, Si–Si and Si–N. With zero-point energies, r²SCAN+rVV10's lowest energies of reaction were 0.5 to 1.6 eV under four measured enthalpies, in silica, a sodium silicate and amorphous silicon, with one sign right. That mean error of 1.1 eV, or 530% of their size, misses both our first mark of 35% and the looser 0.3 eV that replaced it. Looking afterwards, we found each measured value between our lowest and typical ones, so these quickly made cells' most strained bonds are probably weaker than those that such measurements see. Only two of three measured orders were right, as H₂ came out harder to free from silicon than from its nitride. Two barriers met their mark of 25% on average, which says little: H₂'s release from silicon was 36% too high, and SiO₂'s typical barrier for H₂O matched a value that a model only extrapolates from the growth of cracks.", "known_errors": "In 14 such reactions of small molecules, all four functionals put the top too low against CCSD(T), by 0.16 to 0.23 eV on average (12 to 18%). So their agreement doesn't bound the error, and a rate may be 10³ to 10⁴ times too high at 25 °C, though tunnelling would raise the true one. Their energies of reaction were 0.03 to 0.05 eV off (4 to 8%). At 26 bonds in films, none of them a sulphide or selenide, our second DFT code agreed in r²SCAN+rVV10 to about 0.01 eV (1 to 2%). So did a 2×2×2 mesh, but for In₂O₃ and silicon's Si–Si, where it was 0.05 to 0.08 eV higher (3 to 13%). The search can miss the molecule's lowest pose near a bond, which leaves a barrier too low. The rest is by the learned potential. In a cell twice as wide, tops moved by 0.05 eV on average (3%) and products by 0.08 eV (13%), mostly down. The choice of random bonds leaves a typical value unsure by about 0.2 eV (11% of a top, and 27% of an energy of reaction), and a lowest value depends on these cells' few most strained bonds. In eight cases of silicon's compounds with no metal, a search with twice the effort moved no lowest or median top or energy of reaction by over 0.07 eV (7% of their mean size).", "definitions": "The molecule H–Y splits across one of the film's bonds M–X, to give M–Y and X–H. Here M is Si, X is H, and Y is the molecule's other H. Energies over the free gas include the strain of making room in a cell of fixed volume, which a surface would spare, and which can outweigh the bonds' own energies in a dense film or for a large molecule. The molecule reacts alone, inside the film. A second molecule, a surface, a charge or a radical can lower the barrier greatly. Other reactions, as where H goes to an atom that isn't bonded to M, weren't searched, and may be easier or end lower. These products too may lie lower once they have moved further apart. The top is the path's highest saddle, and the barrier counts from the lowest minimum found before it, which is usually the intact molecule near the bond or bound to M. Its way through the film to that minimum isn't included, and may be the slower step. The potential also proposed other forms of the molecule and of the products near the path's two ends, and the ways between those and the path weren't followed. The energy of reaction is that of the products' lowest form found, with the molecule that leaves taken to the gas. Where the film relaxed lower once the gas was taken away, energies count from that. Rates are for one bond, by harmonic transition-state theory, with no tunnelling or back reaction. Only the molecule, M, X and X's own H vibrate, none more softly than 60 cm⁻¹. A prefactor goes with the barrier as given, and so holds the zero-point term. The rate at 1 bar is the rate once there times the chance that a molecule is there, in equilibrium with an ideal gas, and free energies have each gas at 1 bar. The film needn't last at these temperatures.", "search": "The cells have 30 such bonds. The potential searched 30 at random. At the random ones it found a saddle at 25, no path at 2, products that didn't last at 2 and other bonds reacting too or instead at 1. Those counts aren't DFT's.", "summary_eV": {"the lowest top over the free gas": {"r²SCAN+rVV10": 2.16, "r²SCAN": 2.28, "rev-vdW-DF2": 2.11, "PBE0-D3(BJ)": 2.11}, "the barrier at the bond with the lowest top": {"r²SCAN+rVV10": 2.3, "r²SCAN": 2.32, "rev-vdW-DF2": 2.29, "PBE0-D3(BJ)": 2.28}, "the lowest energy of reaction": {"r²SCAN+rVV10": 0.0, "r²SCAN": 0.0, "rev-vdW-DF2": 0.0, "PBE0-D3(BJ)": 0.0, "note": "This is an exchange, so its energy is only that of the film's ending in another form."}, "a typical top over the free gas": {"r²SCAN+rVV10": 2.49, "r²SCAN": 2.6, "rev-vdW-DF2": 2.49, "PBE0-D3(BJ)": 2.49, "note": "It's over 3 bonds."}, "a typical barrier": {"r²SCAN+rVV10": 2.46, "r²SCAN": 2.47, "rev-vdW-DF2": 2.44, "PBE0-D3(BJ)": 2.51, "note": "It's over 3 bonds."}, "a typical energy of reaction": {"r²SCAN+rVV10": 0.0, "r²SCAN": 0.0, "rev-vdW-DF2": 0.0, "PBE0-D3(BJ)": 0.0, "note": "It's over 3 bonds. This is an exchange, so its energy is only that of the film's ending in another form."}}, "methods_agree_on": {"the order of the bonds' tops": false, "the order of their energies of reaction": true}, "bonds": [{"cell": 1, "atoms_M_and_X": [25, 110], "chosen_for": "being typical", "outcome": "The path has one saddle.", "over_the_free_gas_and_the_bare_film_eV": {"before the top": {"r²SCAN+rVV10": 0.1, "r²SCAN": 0.21, "rev-vdW-DF2": 0.14, "PBE0-D3(BJ)": 0.03}, "top": {"r²SCAN+rVV10": 2.44, "r²SCAN": 2.55, "rev-vdW-DF2": 2.44, "PBE0-D3(BJ)": 2.45}, "products": {"r²SCAN+rVV10": 0.0, "r²SCAN": 0.0, "rev-vdW-DF2": 0.0, "PBE0-D3(BJ)": 0.0}}, "barrier_eV": {"r²SCAN+rVV10": 2.33, "r²SCAN": 2.35, "rev-vdW-DF2": 2.3, "PBE0-D3(BJ)": 2.41}, "r²SCAN+rVV10": {"zero-point_energies_to_add_eV": {"before the top": 0.11, "top": 0.11, "products": 0.0}, "top's_imaginary_wavenumber_with_the_rest_of_the_film_held_per_cm": 1122, "bare_film": {"M's_neighbours_Å": "H 1.46, N 1.70, N 1.73, N 1.79", "X's_neighbours_Å": "Si 1.46", "distances_Å": {"M–X": 1.46}, "Bader_charges": {"M": 2.98, "X": -0.67}, "gap_at_Γ_eV": {"r²SCAN+rVV10": 3.15, "PBE0-D3(BJ)": 4.64}}, "before the top": {"distances_Å": {"M–X": 1.46, "M–Y": 3.53, "Y–H": 0.75, "X–H": 2.53}, "Bader_charges": {"M": 2.98, "X": -0.67, "Y": 0.03, "H": -0.05}, "Y's_neighbours_Å": "H 0.75", "gap_at_Γ_eV": {"r²SCAN+rVV10": 3.14, "PBE0-D3(BJ)": 4.63}}, "top": {"distances_Å": {"M–X": 1.72, "M–Y": 1.64, "Y–H": 1.16, "X–H": 0.95}, "Bader_charges": {"M": 3.04, "X": -0.36, "Y": -0.53, "H": 0.11}, "other_bonds_changed": {"made": {"Si(M)–H(H)": 1}}, "gap_at_Γ_eV": {"r²SCAN+rVV10": 3.14, "PBE0-D3(BJ)": 4.62}}, "products": {"distances_Å": {"M–Y": 1.46}, "Bader_charges": {"M": 2.98, "Y": -0.67}, "Y's_neighbours_Å": "Si 1.46", "gap_at_Γ_eV": {"r²SCAN+rVV10": 3.15, "PBE0-D3(BJ)": 4.64}}, "atoms_about_M_at_the_top_Å": "Si(M) 0.00 0.00 0.00; H(H) 0.21 1.56 -0.35; H(Y) -0.89 1.37 -0.06; N -0.58 -0.35 1.56; H(X) 1.10 1.23 -0.48; N -0.78 -0.73 -1.35; N 1.67 -0.82 0.35; H 1.77 0.62 -1.78; Si 0.47 0.52 2.63; Si 0.60 -1.30 -2.33; N 0.91 2.00 1.90; Si -1.08 -1.99 1.90; H -2.16 0.47 2.19; N 1.60 0.16 -2.68; H 0.23 2.59 -1.77; H 1.76 2.23 1.41; H -2.41 2.62 -0.12; C -3.48 2.39 -0.26", "rates": {"25 °C": {"log10_prefactor_per_s": 12.3, "log10_rate_once_there_per_s": -27.2, "log10_rate_at_1_bar_per_s": -35.5, "its_range_over_the_methods": [-37.5, -35.5], "free_energy_of_reaction_eV": 0.0}, "400 °C": {"log10_prefactor_per_s": 12.0, "log10_rate_once_there_per_s": -5.5, "log10_rate_at_1_bar_per_s": -12.1, "its_range_over_the_methods": [-13.0, -12.1], "free_energy_of_reaction_eV": 0.0}, "900 °C": {"log10_prefactor_per_s": 11.8, "log10_rate_once_there_per_s": 1.7, "log10_rate_at_1_bar_per_s": -4.2, "its_range_over_the_methods": [-4.7, -4.2], "free_energy_of_reaction_eV": 0.0}}}}, {"cell": 1, "atoms_M_and_X": [37, 107], "chosen_for": "being typical", "outcome": "The path has one saddle.", "over_the_free_gas_and_the_bare_film_eV": {"before the top": {"r²SCAN+rVV10": 0.14, "r²SCAN": 0.24, "rev-vdW-DF2": 0.17, "PBE0-D3(BJ)": 0.06}, "top": {"r²SCAN+rVV10": 2.53, "r²SCAN": 2.64, "rev-vdW-DF2": 2.53, "PBE0-D3(BJ)": 2.51}, "products": {"r²SCAN+rVV10": 0.0, "r²SCAN": 0.0, "rev-vdW-DF2": 0.0, "PBE0-D3(BJ)": 0.0}}, "barrier_eV": {"r²SCAN+rVV10": 2.39, "r²SCAN": 2.4, "rev-vdW-DF2": 2.36, "PBE0-D3(BJ)": 2.45}, "r²SCAN+rVV10": {"zero-point_energies_to_add_eV": {"before the top": 0.11, "top": 0.1, "products": 0.0}, "top's_imaginary_wavenumber_with_the_rest_of_the_film_held_per_cm": 1435, "bare_film": {"M's_neighbours_Å": "H 1.49, N 1.79, C 1.86, C 1.93", "X's_neighbours_Å": "Si 1.49", "distances_Å": {"M–X": 1.49}, "Bader_charges": {"M": 2.8, "X": -0.67}, "gap_at_Γ_eV": {"r²SCAN+rVV10": 3.15, "PBE0-D3(BJ)": 4.64}}, "before the top": {"distances_Å": {"M–X": 1.48, "M–Y": 3.58, "Y–H": 0.75, "X–H": 2.12}, "Bader_charges": {"M": 2.8, "X": -0.67, "Y": 0.04, "H": -0.06}, "Y's_neighbours_Å": "H 0.75", "gap_at_Γ_eV": {"r²SCAN+rVV10": 3.16, "PBE0-D3(BJ)": 4.64}}, "top": {"distances_Å": {"M–X": 1.74, "M–Y": 1.67, "Y–H": 1.11, "X–H": 1.03}, "Bader_charges": {"M": 2.86, "X": -0.39, "Y": -0.47, "H": 0.07}, "other_bonds_changed": {"made": {"Si(M)–H(H)": 1}}, "gap_at_Γ_eV": {"r²SCAN+rVV10": 3.07, "PBE0-D3(BJ)": 4.56}}, "products": {"distances_Å": {"M–Y": 1.49}, "Bader_charges": {"M": 2.8, "Y": -0.67}, "Y's_neighbours_Å": "Si 1.49", "gap_at_Γ_eV": {"r²SCAN+rVV10": 3.15, "PBE0-D3(BJ)": 4.64}}, "atoms_about_M_at_the_top_Å": "Si(M) 0.00 0.00 0.00; H(H) -0.10 0.13 -1.61; H(Y) -0.73 0.94 -1.18; H(X) 0.57 -0.65 -1.51; N -1.64 -0.32 0.69; C 0.93 -1.39 0.89; C 1.13 1.32 0.82; Si 1.36 -0.01 2.18; Si -1.57 0.31 2.34; H 2.14 0.50 -2.06; Si -3.18 0.01 -0.09; H -1.52 -1.62 -2.60; N 2.98 0.85 -1.60; N -0.19 3.46 -1.43; H -0.06 -2.60 -2.72; N -3.33 1.69 -0.52; H 0.18 3.05 -2.29; C -1.16 -2.65 -2.81; H 1.07 -0.27 -4.27; H -1.13 0.50 -4.30", "rates": {"25 °C": {"log10_prefactor_per_s": 12.4, "log10_rate_once_there_per_s": -27.9, "log10_rate_at_1_bar_per_s": -36.7, "its_range_over_the_methods": [-38.6, -36.5], "free_energy_of_reaction_eV": 0.0}, "400 °C": {"log10_prefactor_per_s": 12.0, "log10_rate_once_there_per_s": -5.8, "log10_rate_at_1_bar_per_s": -12.6, "its_range_over_the_methods": [-13.4, -12.5], "free_energy_of_reaction_eV": 0.0}, "900 °C": {"log10_prefactor_per_s": 11.8, "log10_rate_once_there_per_s": 1.5, "log10_rate_at_1_bar_per_s": -4.4, "its_range_over_the_methods": [-4.8, -4.3], "free_energy_of_reaction_eV": 0.0}}}}, {"cell": 2, "atoms_M_and_X": [32, 108], "chosen_for": "a low top", "outcome": "The path has 2 saddles. On the way H rests on another atom than X.", "over_the_free_gas_and_the_bare_film_eV": {"before the top": {"r²SCAN+rVV10": 0.87, "r²SCAN": 0.98, "rev-vdW-DF2": 0.88, "PBE0-D3(BJ)": 0.69}, "top": {"r²SCAN+rVV10": 2.2, "r²SCAN": 2.33, "rev-vdW-DF2": 2.11, "PBE0-D3(BJ)": 2.05}, "products": {"r²SCAN+rVV10": 0.0, "r²SCAN": 0.0, "rev-vdW-DF2": 0.0, "PBE0-D3(BJ)": 0.0}}, "barrier_eV": {"r²SCAN+rVV10": 1.33, "r²SCAN": 1.35, "rev-vdW-DF2": 1.23, "PBE0-D3(BJ)": 1.37}, "r²SCAN+rVV10": {"zero-point_energies_to_add_eV": {"before the top": 0.19, "top": 0.11, "products": 0.0}, "top's_imaginary_wavenumber_with_the_rest_of_the_film_held_per_cm": 1045, "each_step's_start,_saddle_and_end_over_the_path's_start,_at_the_search's_settings,_eV": [[0.0, 0.92, 0.88], [0.88, 1.32, -0.82]], "bare_film": {"M's_neighbours_Å": "H 1.47, N 1.77, N 1.78, C 1.94", "X's_neighbours_Å": "Si 1.47", "distances_Å": {"M–X": 1.47}, "Bader_charges": {"M": 2.86, "X": -0.67}, "gap_at_Γ_eV": {"r²SCAN+rVV10": 3.06, "PBE0-D3(BJ)": 4.65}}, "before the top": {"distances_Å": {"M–X": 1.47, "M–Y": 2.43, "Y–H": 0.74, "X–H": 2.29}, "Bader_charges": {"M": 2.85, "X": -0.67, "Y": -0.04, "H": 0.01}, "Y's_neighbours_Å": "H 0.74", "gap_at_Γ_eV": {"r²SCAN+rVV10": 3.04, "PBE0-D3(BJ)": 4.63}}, "top": {"distances_Å": {"M–X": 1.92, "M–Y": 1.49, "Y–H": 1.8, "X–H": 1.01}, "Bader_charges": {"M": 2.78, "X": -0.44, "Y": -0.66, "H": 0.31}, "gap_at_Γ_eV": {"r²SCAN+rVV10": 2.9, "PBE0-D3(BJ)": 4.5}}, "products": {"distances_Å": {"M–Y": 1.47}, "Bader_charges": {"M": 2.86, "Y": -0.67}, "Y's_neighbours_Å": "Si 1.47", "gap_at_Γ_eV": {"r²SCAN+rVV10": 3.06, "PBE0-D3(BJ)": 4.64}}, "atoms_about_M_at_the_top_Å": "Si(M) 0.00 0.00 0.00; H(Y) 0.12 -1.16 0.93; N 1.48 -0.42 -0.91; N -0.90 1.11 -1.21; H(X) -1.01 -1.43 -0.78; C 0.03 1.12 1.62; H(H) -1.18 -2.03 0.01; H -2.22 -0.76 0.32; H 2.67 -0.11 0.65; Si 0.26 2.43 -1.63; H -0.64 -0.24 -2.87; Si 1.73 -2.13 -1.12; Si -1.04 2.53 1.21; C -2.84 -0.70 1.22; N -1.30 -2.76 1.14; Si -1.92 -1.67 2.46; C 1.55 -3.21 0.38; H 0.57 -2.66 2.72; N -0.82 -1.10 3.66; Si -0.14 -3.92 0.51; H -2.22 -3.16 0.88; H -3.59 -1.47 0.98; Si 1.91 -2.88 2.21; C -1.07 -4.35 -1.18", "rates": {"25 °C": {"log10_prefactor_per_s": 13.9, "log10_rate_once_there_per_s": -8.6, "log10_rate_at_1_bar_per_s": -31.6, "its_range_over_the_methods": [-33.8, -29.1], "free_energy_of_reaction_eV": 0.0}, "400 °C": {"log10_prefactor_per_s": 13.1, "log10_rate_once_there_per_s": 3.1, "log10_rate_at_1_bar_per_s": -10.5, "its_range_over_the_methods": [-11.4, -9.4], "free_energy_of_reaction_eV": 0.0}, "900 °C": {"log10_prefactor_per_s": 12.8, "log10_rate_once_there_per_s": 7.1, "log10_rate_at_1_bar_per_s": -3.3, "its_range_over_the_methods": [-3.9, -2.7], "free_energy_of_reaction_eV": 0.0}}}}, {"cell": 3, "atoms_M_and_X": [6, 110], "chosen_for": "low products", "outcome": "The path has one saddle. The barrier counts from another minimum of the molecule's, which lies 0.02 eV under the path's start.", "over_the_free_gas_and_the_bare_film_eV": {"before the top": {"r²SCAN+rVV10": -0.15, "r²SCAN": -0.05, "rev-vdW-DF2": -0.18, "PBE0-D3(BJ)": -0.17}, "top": {"r²SCAN+rVV10": 2.34, "r²SCAN": 2.44, "rev-vdW-DF2": 2.38, "PBE0-D3(BJ)": 2.23}, "products": {"r²SCAN+rVV10": 0.0, "r²SCAN": 0.0, "rev-vdW-DF2": 0.0, "PBE0-D3(BJ)": 0.0}}, "barrier_eV": {"r²SCAN+rVV10": 2.48, "r²SCAN": 2.49, "rev-vdW-DF2": 2.56, "PBE0-D3(BJ)": 2.4}, "r²SCAN+rVV10": {"zero-point_energies_to_add_eV": {"before the top": 0.03, "top": 0.1, "products": 0.0}, "top's_imaginary_wavenumber_with_the_rest_of_the_film_held_per_cm": 857, "bare_film": {"M's_neighbours_Å": "H 1.46, N 1.73, N 1.79, C 1.83", "X's_neighbours_Å": "Si 1.46", "distances_Å": {"M–X": 1.46}, "Bader_charges": {"M": 2.92, "X": -0.67}, "gap_at_Γ_eV": {"r²SCAN+rVV10": 1.75, "PBE0-D3(BJ)": 3.19}}, "before the top": {"distances_Å": {"M–X": 1.46, "M–Y": 6.27, "Y–H": 0.75, "X–H": 6.7}, "Bader_charges": {"M": 2.92, "X": -0.67, "Y": 0.0, "H": -0.01}, "Y's_neighbours_Å": "H 0.75", "gap_at_Γ_eV": {"r²SCAN+rVV10": 1.75, "PBE0-D3(BJ)": 3.19}}, "top": {"distances_Å": {"M–X": 1.93, "M–Y": 1.66, "Y–H": 0.92, "X–H": 1.2}, "Bader_charges": {"M": 2.96, "X": -0.5, "Y": -0.31, "H": 0.06}, "other_bonds_changed": {"made": {"Si(M)–H(H)": 1}}, "gap_at_Γ_eV": {"r²SCAN+rVV10": 1.61, "PBE0-D3(BJ)": 3.04}}, "products": {"distances_Å": {"M–Y": 1.46}, "Bader_charges": {"M": 2.92, "Y": -0.67}, "Y's_neighbours_Å": "Si 1.46", "gap_at_Γ_eV": {"r²SCAN+rVV10": 1.75, "PBE0-D3(BJ)": 3.19}}, "atoms_about_M_at_the_top_Å": "Si(M) 0.00 0.00 0.00; H(H) 0.63 -0.49 -1.43; H(Y) 0.01 0.16 -1.65; N -1.06 -1.34 0.15; N 1.44 0.52 0.88; C -1.15 1.42 0.21; H(X) 1.23 -1.28 -0.75; H -2.01 1.32 -0.46; H -0.70 2.41 0.08; Si -1.68 1.19 1.96; Si 2.73 1.11 -0.21; Si -1.43 -1.95 1.71; H 1.10 2.05 -2.15; C 2.58 0.38 -1.93; N -2.26 -1.12 -2.30; H 1.47 -3.07 -0.35; Si 2.53 -1.44 -2.00; N 0.54 2.75 -2.62; C 0.88 -2.56 -2.84; Si -0.94 -1.92 -3.32; H 0.67 -3.37 -2.12; N 3.77 -1.95 -0.72; N -0.69 -0.42 -4.23; C 2.02 -3.82 0.23", "rates": {"25 °C": {"log10_prefactor_per_s": 9.4, "log10_rate_once_there_per_s": -32.6, "log10_rate_at_1_bar_per_s": -33.6, "its_range_over_the_methods": [-35.4, -31.9], "free_energy_of_reaction_eV": 0.0}, "400 °C": {"log10_prefactor_per_s": 9.2, "log10_rate_once_there_per_s": -9.4, "log10_rate_at_1_bar_per_s": -11.3, "its_range_over_the_methods": [-12.1, -10.5], "free_energy_of_reaction_eV": 0.0}, "900 °C": {"log10_prefactor_per_s": 8.9, "log10_rate_once_there_per_s": -1.7, "log10_rate_at_1_bar_per_s": -3.7, "its_range_over_the_methods": [-4.2, -3.3], "free_energy_of_reaction_eV": 0.0}}}}, {"cell": 3, "atoms_M_and_X": [23, 109], "chosen_for": "being typical", "outcome": "The path has one saddle.", "over_the_free_gas_and_the_bare_film_eV": {"before the top": {"r²SCAN+rVV10": -0.15, "r²SCAN": -0.05, "rev-vdW-DF2": -0.18, "PBE0-D3(BJ)": -0.17}, "top": {"r²SCAN+rVV10": 2.5, "r²SCAN": 2.61, "rev-vdW-DF2": 2.5, "PBE0-D3(BJ)": 2.5}, "products": {"r²SCAN+rVV10": 0.0, "r²SCAN": 0.0, "rev-vdW-DF2": 0.0, "PBE0-D3(BJ)": 0.0}}, "barrier_eV": {"r²SCAN+rVV10": 2.65, "r²SCAN": 2.66, "rev-vdW-DF2": 2.67, "PBE0-D3(BJ)": 2.67}, "r²SCAN+rVV10": {"zero-point_energies_to_add_eV": {"before the top": 0.03, "top": 0.08, "products": 0.0}, "top's_imaginary_wavenumber_with_the_rest_of_the_film_held_per_cm": 1318, "bare_film": {"M's_neighbours_Å": "H 1.49, N 1.78, N 1.78, C 1.83", "X's_neighbours_Å": "Si 1.49", "distances_Å": {"M–X": 1.49}, "Bader_charges": {"M": 2.9, "X": -0.67}, "gap_at_Γ_eV": {"r²SCAN+rVV10": 1.75, "PBE0-D3(BJ)": 3.19}}, "before the top": {"distances_Å": {"M–X": 1.49, "M–Y": 4.44, "Y–H": 0.75, "X–H": 2.98}, "Bader_charges": {"M": 2.9, "X": -0.67, "Y": 0.0, "H": 0.0}, "Y's_neighbours_Å": "H 0.75", "gap_at_Γ_eV": {"r²SCAN+rVV10": 1.75, "PBE0-D3(BJ)": 3.19}}, "top": {"distances_Å": {"M–X": 1.81, "M–Y": 1.69, "Y–H": 1.13, "X–H": 0.99}, "Bader_charges": {"M": 2.97, "X": -0.35, "Y": -0.49, "H": 0.07}, "other_bonds_changed": {"made": {"Si(M)–H(H)": 1}}, "gap_at_Γ_eV": {"r²SCAN+rVV10": 1.75, "PBE0-D3(BJ)": 3.19}}, "products": {"distances_Å": {"M–Y": 1.49}, "Bader_charges": {"M": 2.9, "Y": -0.67}, "Y's_neighbours_Å": "Si 1.49", "gap_at_Γ_eV": {"r²SCAN+rVV10": 1.75, "PBE0-D3(BJ)": 3.19}}, "atoms_about_M_at_the_top_Å": "Si(M) 0.00 0.00 0.00; H(H) -1.21 -0.55 -0.97; H(Y) -1.62 -0.46 0.08; N -0.44 1.66 0.32; H(X) -0.52 -0.47 -1.68; N 1.62 -0.10 -0.82; C 0.32 -0.99 1.50; H -0.10 -1.98 1.35; H 1.55 -0.09 -1.83; Si 0.72 2.74 -0.48; H 0.39 1.41 -2.55; H -0.72 -3.06 -0.19; H 1.70 -2.29 -2.21; N -1.53 -3.35 0.36; H -3.44 -1.76 1.46; H -1.72 -3.10 -2.47; H -1.00 -0.22 -4.44", "rates": {"25 °C": {"log10_prefactor_per_s": 9.8, "log10_rate_once_there_per_s": -35.0, "log10_rate_at_1_bar_per_s": -36.1, "its_range_over_the_methods": [-37.9, -36.0], "free_energy_of_reaction_eV": 0.0}, "400 °C": {"log10_prefactor_per_s": 9.6, "log10_rate_once_there_per_s": -10.3, "log10_rate_at_1_bar_per_s": -12.2, "its_range_over_the_methods": [-13.0, -12.1], "free_energy_of_reaction_eV": 0.0}, "900 °C": {"log10_prefactor_per_s": 9.4, "log10_rate_once_there_per_s": -2.0, "log10_rate_at_1_bar_per_s": -4.0, "its_range_over_the_methods": [-4.5, -4.0], "free_energy_of_reaction_eV": 0.0}}}}, {"cell": 4, "atoms_M_and_X": [11, 106], "chosen_for": "a low top", "outcome": "The path has one saddle.", "over_the_free_gas_and_the_bare_film_eV": {"before the top": {"r²SCAN+rVV10": -0.14, "r²SCAN": -0.04, "rev-vdW-DF2": -0.18, "PBE0-D3(BJ)": -0.18}, "top": {"r²SCAN+rVV10": 2.16, "r²SCAN": 2.28, "rev-vdW-DF2": 2.11, "PBE0-D3(BJ)": 2.11}, "products": {"r²SCAN+rVV10": 0.0, "r²SCAN": 0.0, "rev-vdW-DF2": 0.0, "PBE0-D3(BJ)": 0.0}}, "barrier_eV": {"r²SCAN+rVV10": 2.3, "r²SCAN": 2.32, "rev-vdW-DF2": 2.29, "PBE0-D3(BJ)": 2.28}, "r²SCAN+rVV10": {"zero-point_energies_to_add_eV": {"before the top": 0.04, "top": 0.1, "products": 0.0}, "top's_imaginary_wavenumber_with_the_rest_of_the_film_held_per_cm": 619, "bare_film": {"M's_neighbours_Å": "H 1.49, N 1.81, C 1.94, C 2.13", "X's_neighbours_Å": "Si 1.49", "distances_Å": {"M–X": 1.49}, "Bader_charges": {"M": 2.63, "X": -0.67}, "gap_at_Γ_eV": {"r²SCAN+rVV10": 1.77, "PBE0-D3(BJ)": 3.17}}, "before the top": {"distances_Å": {"M–X": 1.49, "M–Y": 4.54, "Y–H": 0.75, "X–H": 3.13}, "Bader_charges": {"M": 2.63, "X": -0.67, "Y": 0.0, "H": 0.0}, "Y's_neighbours_Å": "H 0.75", "gap_at_Γ_eV": {"r²SCAN+rVV10": 1.76, "PBE0-D3(BJ)": 3.16}}, "top": {"distances_Å": {"M–X": 2.12, "M–Y": 1.86, "Y–H": 0.84, "X–H": 1.36}, "Bader_charges": {"M": 2.66, "X": -0.62, "Y": -0.2, "H": 0.07}, "other_bonds_changed": {"made": {"Si–H(X)": 1}}, "gap_at_Γ_eV": {"r²SCAN+rVV10": 1.39, "PBE0-D3(BJ)": 2.79}}, "products": {"distances_Å": {"M–Y": 1.49}, "Bader_charges": {"M": 2.63, "Y": -0.67}, "Y's_neighbours_Å": "Si 1.49", "gap_at_Γ_eV": {"r²SCAN+rVV10": 1.75, "PBE0-D3(BJ)": 3.16}}, "atoms_about_M_at_the_top_Å": "Si(M) 0.00 0.00 0.00; N -1.26 -0.39 1.15; H(H) 1.05 -1.23 0.90; H(Y) 1.45 -0.51 1.06; C 0.65 1.80 0.30; C 0.56 -0.72 -1.81; H(X) 0.11 -2.08 0.41; H 1.26 1.66 1.22; H -1.51 -1.69 -1.42; Si -1.49 -2.16 0.94; H 2.81 -0.29 -0.41; C -2.15 -2.30 -0.76; H 3.18 -2.17 1.33; N -1.08 -3.80 1.47; H 2.05 -3.85 0.78", "rates": {"25 °C": {"log10_prefactor_per_s": 9.7, "log10_rate_once_there_per_s": -29.3, "log10_rate_at_1_bar_per_s": -30.7, "its_range_over_the_methods": [-32.6, -29.8], "free_energy_of_reaction_eV": 0.0}, "400 °C": {"log10_prefactor_per_s": 9.5, "log10_rate_once_there_per_s": -7.7, "log10_rate_at_1_bar_per_s": -9.9, "its_range_over_the_methods": [-10.8, -9.5], "free_energy_of_reaction_eV": 0.0}, "900 °C": {"log10_prefactor_per_s": 9.3, "log10_rate_once_there_per_s": -0.6, "log10_rate_at_1_bar_per_s": -2.9, "its_range_over_the_methods": [-3.3, -2.6], "free_energy_of_reaction_eV": 0.0}}}}], "run_times": ["r²SCAN+rVV10 relaxation of the film alone, in VASP, 5 runs (132 atoms): 229 to 448 s each on 16 vCPUs (AMD EPYC).", "a search for the reaction's paths with the learned potential PET-MAD and D3(BJ), 5 runs (134 atoms): 1,675 to 3,845 s each on 8 vCPUs (AMD EPYC).", "r²SCAN+rVV10 search for the saddle and its two sides, in VASP, with the learned potential PET-MAD choosing the steps, 6 runs (134 atoms): 1,567 to 2,530 s each on 16 vCPUs (AMD EPYC, Intel Xeon).", "r²SCAN+rVV10 relaxation of the products, in VASP, with the learned potential PET-MAD choosing the steps, 12 runs (132 atoms): 131 to 401 s each on 16 vCPUs (AMD EPYC, Intel Xeon).", "single points in r²SCAN+rVV10, then rev-vdW-DF2, then r²SCAN, then PBE0-D3(BJ), in VASP, 23 runs (2 to 134 atoms): 162 to 1,521 s each on 16 vCPUs (AMD EPYC, Intel Xeon).", "r²SCAN+rVV10 vibrations of the reacting atoms, by finite differences, in VASP, 24 runs (132 to 134 atoms): 566 to 1,963 s each on 16 vCPUs (AMD EPYC, Intel Xeon).", "r²SCAN+rVV10 single points with no spin, opposed spins and as a triplet, in VASP, 12 runs (132 to 134 atoms): 360 to 737 s each on 16 vCPUs (AMD EPYC, Intel Xeon).", "r²SCAN+rVV10 relaxation of the film once the gas is taken out, in VASP, with the learned potential PET-MAD choosing the steps, 6 runs (132 atoms): 136 to 237 s each on 16 vCPUs (AMD EPYC, Intel Xeon).", "r²SCAN+rVV10 relaxation and vibrations of the free gas, in VASP (2 atoms): 198 s on 16 vCPUs (AMD EPYC)."]}